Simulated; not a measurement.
{"formula": "CrPt5As", "space_group": "P4/mmm", "property": "magnetic ground state among collinear orders", "method": {"name": "r²SCAN", "program": "dft", "known_error": "On metals of V to Ni other than oxides and halides in our tests, it told rightly whether a magnet has a net moment or is an antiferromagnet in 82 of 96, made strong magnets' net moments 14% too large on average, and gave moments to 13 of 22 that have no magnetic order. Its competing phases and elements may have used any of our builds. Put on one zero, their energies agreed within 0.13 meV per atom in nine of ten, but about one magnetic run in fifty ended in another state."}, "notes": ["The moments are spins alone, and a site's is that within a sphere whose radius is about 0.4 of its atom's shortest bond.", "The values with spin–orbit coupling rest on a further run, with no atom moved and the spins started along c. All the others leave it out.", "The polarisation is averaged over about 0.1 eV.", "Moments that are too large can reverse the polarisation's sign, as they do in iron.", "r²SCAN puts the magnetic metals Cr, Fe and Co too low in energy beside many of their compounds, so one that has been made can seem unstable, most of all where that element is among its competing phases.", "In our tests r²SCAN made most magnetic metals' net moments too large, a few by over half. A weak moment can be several times too large, and even a large one may not be real."], "caution": "Some of these results are doubtful; see the notes after them.", "structure": {"cell": {"a": 3.929, "c": 7.141}, "sites": [["Cr", "1a", 0, 0, 0], ["Pt", "1c", 0.5, 0.5, 0], ["Pt", "4i", 0, 0.5, 0.2764], ["As", "1d", 0.5, 0.5, 0.5]], "relaxed_in": "r²SCAN", "starting_structure": "a calculated one from the Alexandria database"}, "values": {"magnetic_order": "ferromagnetic", "kind_of_order_is_decided_in_this_method": true, "net_moment_μB_per_formula_unit": 3.45, "magnetisation_T": 0.36, "site_moments_μB": {"Cr": 3.3}, "spin_polarisation_at_fermi_level_percent": 78, "with_spin_orbit": {"sizes_of_spin_moments_μB": {"Cr": 3.29}, "net_spin_moment_μB_per_formula_unit": 3.47}, "without_it_on_the_same_k_points": {"sizes_of_spin_moments_μB": {"Cr": 3.3}, "net_spin_moment_μB_per_formula_unit": 3.5}, "list_of_orders": [{"order": "parallel spins", "energy_meV_per_magnetic_atom": 0}, {"order": "spins opposed in none of the Cr–Cr pairs at 3.93 Å and half at 7.13 Å", "energy_meV_per_magnetic_atom": 29}, {"order": "spins opposed in all of the Cr–Cr pairs at 3.93 Å and all at 7.13 Å", "energy_meV_per_magnetic_atom": 31}, {"order": "spins opposed in all of the Cr–Cr pairs at 3.93 Å and none at 7.13 Å", "energy_meV_per_magnetic_atom": 44}]}, "ground_state": {"method": "r²SCAN", "program": "dft", "energy_above_hull_meV_per_atom": 18}, "notes_on_the_results": {"notes": ["By their coarse meshes of k-points, the list's energies can be several meV off.", "This is the lowest state found from seven collinear starts. The list's distances and energies, per Cr, are from rougher runs with fewer k-points, on the structure relaxed from parallel spins. With the two compared states relaxed and with the full k-points, the best other state (spins opposed in all of the pairs at 3.93 Å and all at 7.13 Å) lies 27 meV per Cr higher. The list leaves out further states, from +67 up."]}}